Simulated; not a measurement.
{"formula": "BaLa2Mg2In2", "space_group": "R-3m", "property": "electric field gradients and quadrupole couplings", "method": {"name": "r²SCAN", "program": "dft", "known_error": "In our tests on 74 crystals, 83 quadrupole couplings of various elements lay typically 10% from the measured ones, and within 25% four times in five, though small ones can be far off."}, "notes": ["The gradients are for atoms at rest. Vzz is the tensor's principal value of largest size. A coupling is the size of eQVzz/h, for the isotope's tabulated quadrupole moment Q (Stone, IAEA, INDC(NDS)-0833, 2021).", "Spin–orbit coupling is left out, which can move the gradients at and beside In. In our tests it moved some heavy elements' by next to nothing, and Bi's in Bi₂Se₃ by over half."], "caution": "Some of these results are doubtful; see the notes after them.", "structure": {"cell": {"a": 5.1, "c": 30.791}, "sites": [["Ba", "3a", 0, 0, 0], ["La", "6c", 0, 0, 0.136], ["Mg", "6c", 0, 0, 0.4201], ["In", "6c", 0, 0, 0.2521]], "relaxed_in": "r²SCAN", "starting_structure": "a calculated one from the Alexandria database"}, "values": {"sites": {"Ba": {"Vzz_1e21_V_per_m2": -3.32, "asymmetry": 0.0, "isotope": "137Ba", "quadrupole_coupling_size_MHz": 18.9, "highest_NQR_line_MHz": 9.46}, "La": {"Vzz_1e21_V_per_m2": 0.21, "asymmetry": 0.0, "isotope": "139La", "quadrupole_coupling_size_MHz": 1.04, "highest_NQR_line_MHz": 0.222}, "Mg": {"Vzz_1e21_V_per_m2": 1.84, "asymmetry": 0.0, "isotope": "25Mg", "quadrupole_coupling_size_MHz": 8.86, "highest_NQR_line_MHz": 2.66}, "In": {"Vzz_1e21_V_per_m2": -1.17, "asymmetry": 0.0, "Vzz_axis": "along c", "isotope": "115In", "quadrupole_coupling_size_MHz": 21.9, "highest_NQR_line_MHz": 3.65}}}, "ground_state": {"method": "r²SCAN", "program": "dft", "energy_above_hull_meV_per_atom": 78, "magnetic_order": "none"}, "notes_on_the_results": {"notes": ["By Löwdin's projections, In's p orbital along the axis of Vzz holds 1.01 electrons, and the two across it 1.01 each on average. These counts move charge from anions to cations, so they compare only between sites with like neighbours, and to about 0.03 electron. In our tests an imbalance of under 0.2 electron followed the gradient poorly.", "At Ba, La and Mg, a coarser mesh of k-points may change the gradient by up to a quarter, or by 0.04 × 10²¹ V/m² where it is small."]}, "run_times": {"this_property": ["r²SCAN single point with electric field gradients, 2 runs (7 atoms): 7 s (1,024 k-points) and 22 s (2,048 k-points) on 16 vCPUs.", "r²SCAN single point (7 atoms, 400 k-points): 23 s on 4 vCPUs (Intel Xeon).", "Together these used 9.3 vCPU-minutes."]}}